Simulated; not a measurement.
{"formula": "Pd2PtCu2Au2", "space_group": "C2/m", "property": "electric field gradients and quadrupole couplings", "method": {"name": "r²SCAN", "program": "our DFT code", "known_error": "These runs use's own PAW data, which differ from the ground state's."}, "notes": ["The gradients are for atoms at rest. Vzz is the tensor's principal value of largest size. A coupling is the size of eQVzz/h, for the isotope's tabulated quadrupole moment Q (Stone, IAEA, INDC(NDS)-0833, 2021).", "Spin–orbit coupling is left out, which can move the gradients at and beside Pt and Au. In our tests it moved some heavy elements' by next to nothing, and Bi's in Bi₂Se₃ by over half.", "We haven't compared a gradient at Pt with measurement, so the known error doesn't cover it."], "caution": "Some of these results are doubtful; see the notes after them.", "structure": {"cell": {"a": 8.769, "b": 3.84, "c": 6.234, "beta": 98.17}, "sites": [["Pd", "4i", 0.2825, 0, 0.8594], ["Pt", "2a", 0, 0, 0], ["Cu", "4i", 0.4303, 0, 0.2753], ["Au", "4i", 0.139, 0, 0.4275]], "relaxed_in": "r²SCAN", "starting_structure": "a calculated one from the Alexandria database"}, "values": {"sites": {"Pd": {"Vzz_1e21_V_per_m2": 2.25, "asymmetry": 0.36, "isotope": "105Pd", "quadrupole_coupling_size_MHz": 35.9, "highest_NQR_line_MHz": 10.5}, "Pt": {"Vzz_1e21_V_per_m2": -6.7, "asymmetry": 0.28}, "Cu": {"Vzz_1e21_V_per_m2": -0.84, "asymmetry": 0.74, "isotope": "63Cu", "quadrupole_coupling_size_MHz": 4.49, "highest_NQR_line_MHz": 2.44}, "Au": {"Vzz_1e21_V_per_m2": -5.18, "asymmetry": 0.67, "Vzz_axis": "along its bonds to Pd and Pt", "isotope": "197Au", "quadrupole_coupling_size_MHz": 68.5, "highest_NQR_line_MHz": 36.7}}}, "ground_state": {"method": "r²SCAN", "program": "our DFT code", "energy_above_hull_meV_per_atom": 63, "magnetic_order": "none"}, "notes_on_the_results": {"notes": ["By Löwdin's projections in our DFT code, Au's d orbitals hold 9.74 electrons, and dxy + dx²−y² − (dxz + dyz)/2 − dz² is +0.02, with z along the axis of Vzz. These counts move charge from anions to cations, so they compare only between sites with like neighbours, and to about 0.03 electron. A positive imbalance makes Vzz more positive, but uneven p orbitals, which aren't counted, often outweigh it.", "The gradient at Pd and Pt is what is left of large parts that cancel. In our repeats of gradients over 0.3 × 10²¹ V/m² that passed our other checks, our DFT code's and VASP's sizes differed by over a quarter at 3 of 36 sites of Pd.", "The gradient at Au is less sure than the known error says. Those of linear gold(I) were 11 to 38% too small, and those of square-planar gold(III) up to 1.9 mm/s off, most of all where the measured one is near zero.", "At Pd, Pt and Cu, a coarser mesh of k-points may change the gradient by up to a quarter, or by 0.04 × 10²¹ V/m² where it is small."]}, "run_times": {"this_property": ["Our DFT code, r²SCAN single point with electric field gradients (7 atoms, 4,032 k-points): 63 s on 16 vCPUs (Intel Xeon).", "Our DFT code, r²SCAN single point with electric field gradients on a coarser k-mesh as a check (7 atoms, 1,920 k-points): 2.1 min on 4 vCPUs (Intel Xeon).", "Our DFT code, r²SCAN single point (7 atoms, 864 k-points): 20 s on 16 vCPUs (AMD EPYC).", "Together these used 30 vCPU-minutes."]}}